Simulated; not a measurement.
{"formula": "In6WO12", "space_group": "R-3", "property": "vacancy", "of": {"defect": "W vacancy", "charge": 0}, "method": {"name": "r²SCAN supercell, relaxed in a fixed cell", "program": "dft", "known_error": "In 25 pure metals the vacancy's energy was 0.3 eV from the measured one on average and up to 1.1 eV off, and five vacancies other than O's in compounds with a gap were 0.2 to 1.1 eV too low; no alloy or metallic compound was checked, and of magnetic compounds only two oxides, whose O vacancies were 0.3 and 0.9 eV too high."}, "notes": ["Those differ slightly, which adds to the error of any difference between the runs, and can by itself fail a check.", "It is in a supercell of 114 atoms that repeats every 11.4 Å.", "In the compound the chemical potential of W is at most its element's, and wherever it is lower, the vacancy costs less by as much.", "Only the neutral defect was calculated, though in a crystal with a gap a charged one may cost less.", "The values leave out spin–orbit coupling.", "The remaining notes are on the crystal's structure and ground state.", "The gap in r²SCAN is typically 20 to 30% too narrow, by our tests."], "caution": "Some of these results are doubtful; see the notes after them.", "values": {"formation_energy_with_its_atom_put_in_its_element_eV": 14.59, "element_as": "bcc W (space group Im-3m)", "change_of_net_moment_muB": 0.0}, "structure": {"cell": {"a": 9.517, "c": 8.951}, "sites": [["In", "18f", 0.0331, 0.2492, 0.6442], ["W", "3a", 0, 0, 0], ["O", "18f", 0.0167, 0.1766, 0.8813], ["O", "18f", 0.0193, 0.2186, 0.3945]], "relaxed_in": "r²SCAN", "starting_structure": "a measured one from the Crystallography Open Database"}, "ground_state": {"method": "r²SCAN", "program": "dft", "energy_above_hull_meV_per_atom": 7, "magnetic_order": "none"}, "notes_on_the_results": {"notes": ["With no atom moved, it would take 22.53 eV in a run without spin, and perhaps far less with spin.", "Relaxing moves the nearest atoms: 6 O by between 0.95 Å inwards and 0.42 Å outwards. That counts only the distance from the site, and the whole move is up to 1.72 Å. The distances that shorten by 0.4 Å or more, to under 3.6 Å, are 2 In–O from 2.82 to 2.15 Å, 2 O–O from 2.78 to 1.41 Å, 1 O–O from 2.66 to 1.47 Å, 1 In–O from 3.93 to 3.05 Å, 1 In–O from 4.21 to 3.08 Å, 1 In–O from 3.86 to 3.23 Å and 7 more, which may include new bonds.", "The crystal's gap in r²SCAN is 2.71 eV, and the vacancy leaves 6.0 electrons in it, about 0.6 eV above the valence band (from 0.4 to 0.8 eV in this cell). Further filled levels lie up to about 0.3 eV above the valence band.", "A learned potential (PET-OMat) gave DFT its first guess. It also pushed the atoms around this vacancy to look for other minima, and the lowest that it reached in that way led DFT to the form that counts. Such a search can miss a still lower one. Five further starting structures for DFT had a new bond or two between the vacancy's anions. Those gave no clearly lower form. Also relaxed: the same site from a starting structure with bonded anions, 0.05 eV higher (its largest move is O's 1.67 Å, its shortest new contact is O–O at 1.34 Å and its highest filled level lies about 0.6 eV above the valence band); the same site from a starting structure with bonded anions, 0.26 eV higher (its largest move is O's 1.29 Å, its shortest new contact is O–O at 1.33 Å and its highest filled level lies about 0.8 eV above the valence band); the same site from a starting structure with bonded anions, 0.30 eV higher (its largest move is O's 1.73 Å, its shortest new contact is O–O at 1.32 Å and its highest filled level lies about 1.2 eV above the valence band); the same site from a starting structure with bonded anions, 0.52 eV higher; the same site from a starting structure with bonded anions, 1.17 eV higher; the same site from the undistorted crystal, 2.91 eV higher."]}, "run_times": {"this_property": ["The learned potential PET-OMat, relaxations of a supercell with a vacancy (113 atoms, 1 defect position): 2.5 min on 16 vCPUs (AMD EPYC).", "r²SCAN relaxation in a fixed cell, 12 runs (4 k-points): from 44 s (114 atoms, 6 steps) to 4.2 min (113 atoms, spin-polarised, 17 steps) on 16 vCPUs (AMD EPYC), summing to 24 min.", "r²SCAN single point, 18 runs (113 atoms): from 20 s (4 k-points) to 2.0 min (12 k-points, spin-polarised) on 16 vCPUs (AMD EPYC), summing to 19 min.", "r²SCAN single point, 2 runs (19 atoms): 7 s (24 k-points) and 12 s (72 k-points) on 4 vCPUs (AMD EPYC).", "r²SCAN single point, 2 runs (113 atoms, 4 k-points, spin-polarised): 3.6 to 5.3 min each on 16 vCPUs (AMD EPYC).", "Together these used 14 vCPU-hours.", "Its runs, timed or not, include those on the perfect crystal, but not any shared ones behind its element's energy."]}}